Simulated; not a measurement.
{"formula": "BaCa2Y6O12", "space_group": "P-6", "property": "Seebeck coefficient against doping and temperature", "of": {"carriers": "electrons"}, "method": {"name": "Boltzmann equation at a constant relaxation time, on HSE06's bands with spin–orbit coupling, as our own script fitted them to its levels and r²SCAN's", "program": "The DFT code and BoltzTraP2 26.3.1", "known_error": "In our only tests with gaps over 1 eV in r²SCAN, on three oxides and TiCoSb, whose gaps reach 2.2 eV, it fell short of all 14 measured coefficients, typically by a third. Our checks add no k-points between the lines that a note describes, so a value can occasionally be off by several times what they show, above all where many bands cross near an edge, as in a supercell."}, "notes": ["Each mass is that of one parabolic band with as many electrons and the same conductivity or Seebeck coefficient.", "While one sign of carrier conducts, the coefficient depends on how the relaxation time changes with energy, and not on its length. The second set of values has scattering in proportion to the density of states, which in doped crystals missed measurements by more, nearly always falling short, and sometimes had the wrong sign.", "The highest power factor is sought among the dopings of 10¹⁷ to 10²¹ per cm³ that give the coefficient the carriers' own sign, and leave the Fermi level within 0.5 eV of the gap.", "Doping only moves the Fermi level in the static crystal's bands, which is crude at 10²¹ per cm³. Phonon drag and polarons are left out, and whether the crystal can be so doped or so heated isn't calculated.", "The remaining notes are on the crystal's structure and ground state.", "The gap in r²SCAN is typically 20 to 30% too narrow, by our tests."], "caution": "Some of these results are doubtful; see the notes after them.", "values": {"net_doping_per_cm3": [1e+18, 1e+19, 1e+20, 1e+21], "seebeck_coefficient_microvolt_per_K": {"300 K": [-538, -343, -166, -12], "600 K": [-617, -419, -223, -26], "900 K": [-646, -448, -248, -40]}, "seebeck_coefficient_with_scattering_by_density_of_states_microvolt_per_K": {"300 K": [-477, -283, -131, -24], "600 K": [-612, -416, -235, -47], "900 K": [-668, -470, -277, -66]}, "seebeck_coefficient_by_axis_microvolt_per_K": {"a": {"300 K": [-482, -284, -92, null], "600 K": [-536, -337, -136, null], "900 K": [-562, -363, -161, null]}, "c": {"300 K": [-547, -351, -173, -13], "600 K": [-623, -425, -228, -26], "900 K": [-650, -452, -252, -40]}}, "conductivity_over_relaxation_time_1e18_per_ohm_m_s": {"300 K": [0.039, 0.39, 3.8, 33], "600 K": [0.037, 0.37, 3.6, 33], "900 K": [0.036, 0.35, 3.5, 33]}, "conductivity_over_relaxation_time_by_axis_1e18_per_ohm_m_s": {"a": {"300 K": [0.0075, 0.073, 0.53, null], "600 K": [0.004, 0.039, 0.31, null], "900 K": [0.0026, 0.026, 0.22, null]}, "c": {"300 K": [0.1, 1.0, 10, 99], "600 K": [0.1, 1.0, 10, 99], "900 K": [0.1, 1.0, 10, 98]}}, "fermi_level_above_the_conduction_band_bottom_eV": {"300 K": [-0.09, -0.03, 0.04, 0.35], "600 K": [-0.25, -0.12, 0.01, 0.36], "900 K": [-0.41, -0.23, -0.04, 0.37]}, "conductivity_mass_in_electron_masses": {"300 K": [0.72, 0.73, 0.75, 0.85], "600 K": [0.77, 0.77, 0.78, 0.85], "900 K": [0.79, 0.79, 0.8, 0.86]}, "seebeck_mass_in_electron_masses": {"300 K": [1.4, 1.4, 1.5, 0.41], "600 K": [1.3, 1.3, 1.3, 0.43], "900 K": [1.1, 1.1, 1.0, 0.44]}, "highest_power_factor_over_relaxation_time_1e10_W_per_m_K2_s": {"300 K": 11, "600 K": 19, "900 K": 25}, "doping_at_that_power_factor_per_cm3": {"300 K": 1e+20, "600 K": 2e+20, "900 K": 2e+20}, "seebeck_coefficient_at_that_power_factor_microvolt_per_K": {"300 K": -140, "600 K": -174, "900 K": -181}, "gap_of_these_bands_eV": 4.57}, "structure": {"cell": {"a": 10.207, "c": 3.379}, "sites": [["Ba", "1a", 0, 0, 0], ["Ca", "1c", "1/3", "2/3", 0], ["Ca", "1f", "2/3", "1/3", 0.5], ["Y", "3j", 0.0008, 0.3481, 0], ["Y", "3k", 0.3471, 0.3467, 0.5], ["O", "3j", 0.1125, 0.8051, 0], ["O", "3j", 0.5288, 0.3922, 0], ["O", "3k", 0.1315, 0.5261, 0.5], ["O", "3k", 0.2777, 0.0985, 0.5]], "relaxed_in": "r²SCAN", "starting_structure": "a calculated one from the Materials Project"}, "ground_state": {"method": "r²SCAN", "program": "dft", "energy_above_hull_meV_per_atom": 39, "magnetic_order": "none"}, "notes_on_the_results": {"notes": ["The bands are r²SCAN's, corrected by a fit to HSE06's own levels at 36 k-points. Near the edges the fit misses a point that is left out of it by about 2 meV, on average.", "The bands have a gap of 4.57 eV, against a gap of 3.60 eV in r²SCAN with spin–orbit coupling.", "Within 0.3 eV of their bottom, the conduction bands have minima at Γ (one valley).", "The sums count the calculated bands' states within 1.2 eV of the band edges, with BoltzTraP2's limit on the Fermi function's argument (fd._FD_XMAX) set to 60. For the second set, our script finds the mean squared velocity at each energy in bins of 0.005 meV, on up to eight randomly shifted k-meshes.", "BoltzTraP2 interpolated the bands from 322 k-points that symmetry leaves distinct, and misses further points near the edges by about 1 meV. The crystal's lattice planes lie up to 8.8 Å apart, so each k-point near a band edge was put on a line of 16 across the zone, at right angles to those planes. As a check, the sums were repeated with lines of half as many, with other random shifts. That changes the given tables of Seebeck coefficients and conductivities by 1% or less, with a coefficient's size taken as at least 86 μV/K and at most 500. The values along an axis are null wherever it conducts under 2% as well as the best, since the fit's errors of a few meV can exceed the bands' own dispersion along it.", "The values without an axis are for grains of all orientations side by side. It can conduct under 5% as well in the plane of a and b as it does at best, so the coefficient there is of little use."]}, "run_times": {"this_property": ["r²SCAN+SOC single point with band energies, 6 runs (21 atoms, 63 k-points): from 35 s (bands at 6 k-points) to 2.0 min (bands at 64 k-points) on 16 vCPUs (Intel Xeon), summing to 7.4 min.", "Gaussian-process model of a hybrid's correction to the bands, 3 runs: 1 to 2 s each on 4 vCPUs (AMD EPYC), summing to 5 s.", "HSE06+SOC single point with band energies, 4 runs (21 atoms, 20 k-points, light settings): from 3.0 min to 4.7 min (both of those: bands at 9 k-points) on 32 vCPUs (Intel Xeon), summing to 15 min.", "r²SCAN+SOC single point with band energies, 2 runs (21 atoms, 63 k-points, bands at 72 k-points): 2.3 to 4.3 min each on 16 vCPUs (Intel Xeon).", "BoltzTraP2, band interpolation and Boltzmann transport, 2 runs (21 atoms, 38 bands): 44 s (322 irreducible k-points) and 46 s (232 irreducible k-points) on 4 vCPUs (Intel Xeon).", "BoltzTraP2, band interpolation and search for valleys (21 atoms, 38 bands, 184 irreducible k-points): 4 s on 4 vCPUs (Intel Xeon).", "Together these used 12 vCPU-hours."]}}